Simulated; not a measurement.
{"formula": "Ti4Mn3Rh", "space_group": "Pmmm", "property": "magnetocrystalline anisotropy and orbital moments", "method": {"name": "r²SCAN with spin–orbit coupling, in the projected form, by second variation, summed by tetrahedra", "program": "dft", "known_error": "On 20 ferromagnetic metals in our tests, given their measured structures and orders, it had the measured easy direction for 16 and the anisotropy constant within a factor of two for 10, but another order can reverse its sign. r²SCAN has no unique form for spins that can tilt. On 60 random magnets with small cells, in the DFT code but with smearing, older PAW data and coarser k-meshes, the spin–orbit part in its multicollinear form, which we trust less, differed from the projected form's by a median of 21%, and had the other sign for 6. In the projected form, second variation came within 10% of self-consistent runs for 56 of the 58 of those that had both."}, "notes": ["The anisotropy is for 0 K, and includes the dipolar energy. We haven't tested the orbital moments against measurements.", "An element's sites are numbered as they come in the structure.", "The remaining notes are on the crystal's structure and ground state.", "r²SCAN can give a metal moments that are too large, or that the real one lacks, and can choose the wrong order."], "values": {"anisotropy_constant_MJ_per_m3": 0.15, "anisotropy_energy_meV_per_magnetic_atom": 0.034, "easy_axis": "a", "hard_axis": "c", "direction_is_clear_of_the_k_point_error": true, "spin_magnetisation_T": 0.17, "orbital_moments_μB": {"spins along a": {"Ti1": -0.013, "Ti2": -0.01, "Ti3": -0.01, "Mn1": 0.015, "Mn2": 0.017, "Rh": 0.011}, "spins along b": {"Ti1": -0.011, "Ti2": -0.01, "Ti3": -0.007, "Mn1": 0.012, "Mn2": 0.015, "Rh": 0.011}}}, "structure": {"cell": {"a": 3.014, "b": 4.302, "c": 8.456}, "sites": [["Ti", "1a", 0, 0, 0], ["Ti", "1c", 0, 0, 0.5], ["Ti", "2r", 0, 0.5, 0.2405], ["Mn", "1f", 0.5, 0.5, 0], ["Mn", "2s", 0.5, 0, 0.2487], ["Rh", "1h", 0.5, 0.5, 0.5]], "relaxed_in": "r²SCAN", "starting_structure": "a calculated one from the Alexandria database"}, "ground_state": {"method": "r²SCAN", "program": "dft", "energy_above_hull_meV_per_atom": 17, "magnetic_order": "ferrimagnetic"}, "notes_on_the_results": {"notes": ["Spin–orbit coupling is added to the collinear state by second variation. In r²SCAN the spin moments within atomic spheres are Ti1 −0.64, Ti2 −0.51, Ti3 −0.56, Mn1 1.41, Mn2 1.60, Rh 0.10 μB. The magnetic atoms are taken to be those of Mn1 and Mn2.", "The easiest direction is a. Spins along b cost 0.0339 meV per magnetic atom more, and along c, the hardest, 0.0731. The barrier between the first two is K = 0.148 MJ/m³, to within about 0.012 from the k-points and how they are summed.", "In meV per magnetic atom, the energy along b less that along a is made of +0.0337 from spin–orbit coupling in second variation with smearing, −0.0018 from removing the smearing and +0.0019 from the dipolar fields between the atoms (without a sample's shape). Half the change in each element's spin–orbit energy is Ti +0.0077, Mn +0.0072, Rh +0.0191. That splits what two elements cause together equally between them, and would add up to the first part if second order were exact.", "Orbital moments are means over a site's atoms, projected on orthogonalised (Löwdin) atomic orbitals, in second variation, and positive where parallel to the atom's spin.", "The anisotropy field 2|K|/M would be 2.20 T and the hardness 2.55, but no field, magnetic hardness or energy product is given as a value where μ₀M is under 0.2 T.", "The dipolar part is summed over the spin density of the run without spin–orbit coupling. It leaves out each atom's field on itself, taking an atom to be all the points that lie nearest to it. With touching spheres as the atoms, it would be +0.0015 meV per magnetic atom, in place of +0.0019.", "In its projected form, r²SCAN sees the spin density only along the direction that is being tested, so a tilt of the spins away from that direction has no exchange field.", "The finest k-mesh has 3,920 points. The directions' energies are summed on it by tetrahedra, which have no smearing but converge more slowly with the k-mesh. The density, the spin and orbital moments and the elements' shares have a Gaussian smearing of 0.1 eV. The PAW data and the cutoff, of 528 eV, are the defaults of the DFT code.", "The remaining notes are on the crystal's structure and ground state.", "Another structure of this formula, one built by analogy with a form of Ti₄Mn₃Fe, in space group P4/mmm, lies 17 meV per atom below the crystal."]}, "run_times": {"this_property": ["r²SCAN single point (8 atoms, 490 k-points, spin-polarised): 48 s on 4 vCPUs (Intel Xeon).", "NumPy and SciPy, dipolar sum over the spin density: 5 s on 4 vCPUs (Intel Xeon).", "r²SCAN single point with force-theorem magnetic anisotropy, continued from the converged state (8 atoms, 490 k-points, 3,920-point k-mesh for the non-self-consistent bands, spin-polarised): 6.2 min on 4 vCPUs (Intel Xeon).", "Together these used 28 vCPU-minutes."]}}